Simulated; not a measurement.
{"formula": "BaMnRuAs2", "space_group": "I-4m2", "property": "optical response and colour of a metal", "method": {"name": "r²SCAN", "program": "dft", "known_error": "In our tests on 21 metals, its reflectance near 633 nm missed the measured one by 4 percentage points in the median, but by 19 to 28 in copper, TiN and AuAl₂, and in an earlier test by 38 in VN."}, "notes": ["The spectrum is that of independent particles, without local fields or spin–orbit coupling. The free electrons' damping isn't calculated, but taken as 0.1 eV. The transitions between bands are smeared by 0.1 eV, and their lifetimes, which would smooth peaks and dips, are left out.", "A reflectance is a flat surface's at normal incidence, and the colour is that of its mirror reflection in daylight. They and ε are means over polarisations. The film is free-standing and has that mean ε, and the sunlight is AM1.5G. The sphere is far smaller than the wavelength, and a value for a range is a mean over photon energy.", "These are the figures of the magnetic order that is given, and can change much with that order. The plasma energy and colour can be far off if the moments are false.", "The lowest plasmon is taken as the first energy at which ε₁ rises through zero with an ε₂ under 2, or under 5 if that zero is sharp. The strongest peak of energy loss can lie far higher. Over 8 eV ε₁ often grazes zero, so the plasmon can be many eV wide, and another zero could have counted. Its energy hasn't been tested against measurement.", "The remaining notes are on the crystal's structure and ground state.", "r²SCAN can give a metal moments that are too large, or that the real one lacks, and can choose the wrong order."], "caution": "The crystal's structure or ground state is in some doubt; see the notes after the results.", "values": {"unscreened_plasma_energy_of_free_electrons_eV": 3.43, "least_unscreened_plasma_energy_over_polarisations_eV": 2.54, "polarisation_of_plasmon_and_onset": "across c", "lowest_plasmon_eV": 12.83, "interband_onset_eV": null, "reflectance_percent": {"450 nm": 39, "550 nm": 39, "633 nm": 42, "650 nm": 43}, "permittivity_at_633_nm": {"ε1": 2.7, "ε2": 12}, "interband_ε2": {"0.5 eV": 13, "0.75 eV": 15, "1 eV": 16, "1.25 eV": 16, "1.5 eV": 15, "2 eV": 12, "3 eV": 9.5, "5 eV": 7.6}, "colour_CIELAB": {"L*": 69, "a*": 3, "b*": 1, "C*": 3}, "sunlight_absorbed_by_an_opaque_piece_percent": 56, "daylight_through_a_10_nm_film_percent": 38, "width_of_hyperbolic_range_eV": 0.0, "absorption_of_a_small_sphere_in_water_um2_per_um3": {"400 to 700 nm": 17, "700 to 1350 nm": 7.2}, "mean_interband_ε2_from_800_to_2500_nm": 15}, "structure": {"cell": {"a": 3.999, "c": 13.432}, "sites": [["Ba", "2a", 0, 0, 0], ["Mn", "2c", 0, 0.5, 0.25], ["Ru", "2d", 0, 0.5, 0.75], ["As", "4e", 0, 0, 0.3571]], "relaxed_in": "r²SCAN", "starting_structure": "a calculated one from the Open Quantum Materials Database"}, "ground_state": {"method": "r²SCAN", "program": "dft", "energy_above_hull_meV_per_atom": 119, "magnetic_order": "ferromagnetic", "kind_of_order_is_decided_in_this_method": false}, "notes_on_the_results": {"notes": ["The free electrons' plasma energy is 3.43 eV (3.8 across c and 2.5 along c). The plasmon is given for light polarised across c, where the crystal conducts best. That polarisation's ε₁ first rises through zero at 0.87 eV, but with an ε₂ of 19 that is too damped to count as a plasmon. The lowest zero that is sharp, or has little loss, is the plasmon at 12.83 eV.", "Up to 8 eV, the mean ε₂ of the transitions between bands has local peaks of 16 at 1.2 eV and 8.4 at 4.5 eV. For light polarised across c, the ε₂ of the transitions between bands is already over 1 at 0.3 eV, the lowest energy that is looked at, so no onset is given. A clear window, in which it stays under 1 just above the plasmon, is looked for only where the plasmon lies under 5 eV.", "At 633 nm, by axis, ε is 0.52 + 14i across c and 6.9 + 8.4i along c. Depending on the polarisation, it reflects 47% across c and 33% along c, a contrast of 14 points.", "The absorption of a small sphere of it in water has no strong, clear peak between 0.5 and 5 eV, but rises to 49 μm² per μm³ by 5 eV. The sphere's plasmon needs ε₁ near −3.5 and a small ε₂.", "From 5.53 eV to 7.68 eV, ε₁ is negative for one polarisation and positive for another, and that is the widest of several such stretches. But to count as hyperbolic it has to be larger in size than ε₂ in both, and no such range is 0.05 eV wide. Within that stretch it comes nearest at 6.73 eV, where ε is 0.80 + 4.4i across c and −0.93 + 5.1i along c.", "The remaining notes are on the crystal's structure and ground state.", "The magnetic order is undecided, since the lowest states are too close to rank with confidence."]}, "run_times": {"this_property": ["r²SCAN single point with independent-particle optics (5 atoms, 1,600 k-points, 85 bands, k·p interpolation between the k-points, spin-polarised): 3.6 min on 4 vCPUs (AMD EPYC)."]}}